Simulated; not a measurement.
{"formula": "SrPt4Tl", "space_group": "F-43m", "property": "orbital make-up of the electronic states", "method": {"name": "r²SCAN, with Löwdin's projections of the states", "program": "our DFT code", "known_error": "In our tests on 61 crystals, our DFT code and VASP agreed within 0.05 eV on a centre and 1 point on a share nine times in ten, but another choice of orbitals often changes a share by 10 to 60% of itself, and typically moves a centre by 0.1 eV, or by 0.3 for an early metal's d and 0.7 for a metal's p."}, "notes": ["Our DFT code projects the states on free atoms' orbitals, made orthogonal by Löwdin's method, and our own script averages over energy, so counts and shares are approximate.", "A shell's centre is the mean energy of the middle 80% of its filled states, over all its element's atoms, and its marks are the means around their 10% and 90% points. Its count includes its share of the bonds, so a formally empty shell has one too.", "Energies are from the Fermi level, and states are counted down to −12 eV, or −17 for Tl 6s and Tl 6p. A shell may have gaps between its marks, so its centre is a mean and needn't be a level. Weight in a distant band can pull a mark far out, and the centre too.", "Densities of states are of both spins, and are converged to about 5%, except beside narrow peaks and in dips. Those at the Fermi level are averaged over about 0.1 eV, so beside a steep edge they take in its tail.", "The rest of the states lies in shells that aren't named, such as most elements' outer s, or in no orbital, as between the atoms. Most metals' empty p shells aren't projected on, so their neighbours' counts and shares take in part of that weight.", "The empty d shell of Sr is projected on for the shares, and not for the counts.", "The d shell of Sr is wide enough to take in part of the neighbours' states, so its weight at the Fermi level can be too high.", "These states are calculated without spin–orbit coupling, which would split Pt 5d and Tl 6p."], "values": {"filled_shells": {"Pt 5d": {"electrons_per_atom": 9.1, "centre_eV": -2.92, "lower_mark_eV": -5.1, "upper_mark_eV": -1.1}, "Tl 6s": {"electrons_per_atom": 1.7, "centre_eV": -5.84, "lower_mark_eV": -8.1, "upper_mark_eV": -0.9}, "Tl 6p": {"electrons_per_atom": 1.7, "centre_eV": -3.72, "lower_mark_eV": -5.9, "upper_mark_eV": -1.5}}, "states_at_the_fermi_level_per_eV_per_atom": 0.29, "mean_states_per_eV_per_atom_in_ranges_from_the_fermi_level": {"−1.5 to 0 eV": 0.97, "−0.3 to 0 eV": 0.33, "0 to 0.3 eV": 0.27, "0 to 1.5 eV": 0.36}, "shares_at_the_fermi_level_percent": {"Pt 5d": 75, "Tl 6p": 6, "Sr 4d": 5, "Tl 6s": 1, "the rest": 13}, "states_at_the_fermi_level_per_eV_per_atom_of_its_element": {"Sr 4d": 0.082, "Pt 5d": 0.33, "Tl 6s": 0.016, "Tl 6p": 0.11}}, "structure": {"cell": {"a": 7.729}, "sites": [["Sr", "4a", 0, 0, 0], ["Pt", "16e", 0.6245, 0.6245, 0.6245], ["Tl", "4c", 0.25, 0.25, 0.25]], "relaxed_in": "r²SCAN", "starting_structure": "a calculated one from the Alexandria database"}, "ground_state": {"method": "r²SCAN", "program": "our DFT code", "energy_above_hull_meV_per_atom": 0, "magnetic_order": "none"}, "notes_on_the_results": {"notes": ["Within 1.5 eV of the Fermi level the density of states, per eV and atom and averaged over about 0.1 eV, is highest (2.65) at the lower end of that range. Within 1.5 eV of the Fermi level it is lowest (0.26) at +0.15 eV."]}, "run_times": {"this_property": ["Our DFT code, r²SCAN single point with density of states, 2 runs (6 atoms, 8×8×8 k-mesh, 15×15×15 k-mesh for the density of states): 19 s each on 4 vCPUs (AMD EPYC).", "Of these, the runs added for the analysis of the shells (methods run: r²SCAN) used 76 vCPU-seconds.", "Of these, the runs added for the analysis of the Fermi level (methods run: r²SCAN) used 76 vCPU-seconds.", "A calculation may also rest on runs that weren't added for it."]}}